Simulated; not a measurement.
{"formula": "La3Zn3Ge2SbO14", "space_group": "P321", "property": "Seebeck coefficient against doping and temperature", "of": {"carriers": "electrons"}, "method": {"name": "Boltzmann equation at a constant relaxation time, on r²SCAN's bands with spin–orbit coupling", "program": "The DFT code and BoltzTraP2 26.3.1", "known_error": "In our only tests with gaps over 1 eV in r²SCAN, on three oxides and TiCoSb, whose gaps reach 2.2 eV, it fell short of all 14 measured coefficients, typically by a third."}, "notes": ["BoltzTraP2 interpolated the bands from 183 k-points that symmetry leaves distinct, and misses further points near the edges by about 1 meV.", "Each mass is that of one parabolic band with as many electrons and the same conductivity or Seebeck coefficient.", "The values without an axis are for grains of all orientations side by side.", "While one sign of carrier conducts, the coefficient depends on how the relaxation time changes with energy, and not on its length. The second set of values has scattering in proportion to the density of states, which in doped crystals missed measurements by more, nearly always falling short, and sometimes had the wrong sign.", "The highest power factor is sought among the dopings of 10¹⁷ to 10²¹ per cm³ that give the coefficient the carriers' own sign, and leave the Fermi level within 0.5 eV of the gap.", "Doping only moves the Fermi level in the static crystal's bands, which is crude at 10²¹ per cm³. Phonon drag and polarons are left out, and whether the crystal can be so doped or so heated isn't calculated.", "The remaining notes are on the crystal's structure and ground state.", "The gap in r²SCAN is typically 20 to 30% too narrow, by our tests."], "caution": "Some of these results are doubtful; see the notes after them.", "values": {"net_doping_per_cm3": [1e+18, 1e+19, 1e+20, 1e+21], "seebeck_coefficient_microvolt_per_K": {"300 K": [-395, -205, -65, null], "600 K": [-486, -290, -119, null], "900 K": [-539, -343, -160, null]}, "seebeck_coefficient_with_scattering_by_density_of_states_microvolt_per_K": {"300 K": [-344, -160, -38, null], "600 K": [-433, -240, -77, null], "900 K": [-484, -288, -109, null]}, "seebeck_coefficient_by_axis_microvolt_per_K": {"a": {"300 K": [-395, -205, -65, null], "600 K": [-485, -290, -118, null], "900 K": [-538, -341, -158, null]}, "c": {"300 K": [-395, -205, -65, null], "600 K": [-486, -291, -120, null], "900 K": [-542, -345, -164, null]}}, "conductivity_over_relaxation_time_1e18_per_ohm_m_s": {"300 K": [0.059, 0.58, 5.4, null], "600 K": [0.056, 0.55, 5.2, null], "900 K": [0.052, 0.52, 4.9, null]}, "conductivity_over_relaxation_time_by_axis_1e18_per_ohm_m_s": {"a": {"300 K": [0.059, 0.58, 5.3, null], "600 K": [0.055, 0.55, 5.1, null], "900 K": [0.052, 0.52, 4.9, null]}, "c": {"300 K": [0.059, 0.58, 5.4, null], "600 K": [0.056, 0.56, 5.3, null], "900 K": [0.053, 0.53, 5.0, null]}}, "fermi_level_above_the_conduction_band_bottom_eV": {"300 K": [-0.05, 0.02, 0.16, null], "600 K": [-0.16, -0.04, 0.14, null], "900 K": [-0.29, -0.11, 0.11, null]}, "conductivity_mass_in_electron_masses": {"300 K": [0.48, 0.48, 0.52, null], "600 K": [0.51, 0.51, 0.54, null], "900 K": [0.54, 0.54, 0.57, null]}, "seebeck_mass_in_electron_masses": {"300 K": [0.46, 0.47, 0.48, null], "600 K": [0.47, 0.47, 0.48, null], "900 K": [0.48, 0.48, 0.48, null]}, "highest_power_factor_over_relaxation_time_1e10_W_per_m_K2_s": {"300 K": 2.8, "600 K": 7.4, "900 K": 13}, "doping_at_that_power_factor_per_cm3": {"300 K": 3e+19, "600 K": 7e+19, "900 K": 1e+20}, "seebeck_coefficient_at_that_power_factor_microvolt_per_K": {"300 K": -136, "600 K": -141, "900 K": -149}, "gap_of_these_bands_eV": 3.55}, "structure": {"cell": {"a": 8.328, "c": 5.238}, "sites": [["La", "3e", 0.4213, 0, 0], ["Zn", "3f", 0.7633, 0, 0.5], ["Ge", "2d", "1/3", "2/3", 0.5502], ["Sb", "1a", 0, 0, 0], ["O", "2d", "1/3", "2/3", 0.2169], ["O", "6g", 0.0837, 0.2238, 0.2192], ["O", "6g", 0.1516, 0.6811, 0.6994]], "relaxed_in": "r²SCAN", "starting_structure": "a measured one from the Crystallography Open Database"}, "ground_state": {"method": "r²SCAN", "program": "dft", "energy_above_hull_meV_per_atom": 3, "magnetic_order": "none"}, "notes_on_the_results": {"notes": ["The bands have a gap of 3.55 eV, against a gap of 3.55 eV without spin–orbit coupling. r²SCAN puts empty f bands too low and filled ones too high, so these results would be unreliable if the narrow f bands of La lay near a band edge, which this calculation doesn't tell.", "Within 0.3 eV of their bottom, the conduction bands have minima at Γ (one valley).", "A null Seebeck coefficient at one doping is where the Fermi level would lie over 0.5 eV beyond the gap, which wasn't calculated.", "The remaining notes are on the crystal's structure and ground state.", "The crystal's relaxation began in space group C2 with 23 atoms in the primitive cell, and ended within 0.03 Å of the higher symmetry of space group P321."]}, "run_times": {"this_property": ["r²SCAN+SOC single point with band energies, 3 runs (23 atoms, 32 k-points): from 47 s (bands at 41 k-points) to 2.1 min (bands at 145 k-points) on 16 vCPUs (AMD EPYC), summing to 3.9 min.", "BoltzTraP2, band interpolation and Boltzmann transport (23 atoms, 30 bands, 183 irreducible k-points): 10 s on 4 vCPUs (AMD EPYC).", "BoltzTraP2, band interpolation and search for valleys (23 atoms, 30 bands, 183 irreducible k-points): 4 s on 4 vCPUs (AMD EPYC).", "Together these used 63 vCPU-minutes."]}}